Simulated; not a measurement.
{"formula": "MgCoRhGa", "space_group": "F-43m", "property": "altermagnetism and spin splitting", "method": {"name": "r²SCAN", "program": "dft", "known_error": "Its classing of a given order agreed with a second analysis for all 137 antiferromagnets in our tests, so it is as sure as the calculated order and structure."}, "notes": ["In the calculated order, spins are opposed in half of the Co–Co pairs at 4.24 Å and in all at 5.99 Å. The real crystal's pattern can be another.", "The remaining notes are on the crystal's structure and ground state.", "r²SCAN puts the magnetic metals Cr, Fe and Co too low in energy beside many of their compounds, so one that has been made can seem unstable, most of all where that element is among its competing phases.", "r²SCAN can give a metal moments that are too large, or that the real one lacks, and can choose the wrong order."], "structure": {"cell": {"a": 5.993}, "sites": [["Mg", "4a", 0, 0, 0], ["Co", "4c", 0.25, 0.25, 0.25], ["Rh", "4d", 0.75, 0.75, 0.75], ["Ga", "4b", 0.5, 0.5, 0.5]], "relaxed_in": "r²SCAN", "starting_structure": "a calculated one from the Open Quantum Materials Database"}, "values": {"is_altermagnet": false, "largest_spin_moment_within_a_sphere_μB": 1.34}, "ground_state": {"method": "r²SCAN", "program": "dft", "energy_above_hull_meV_per_atom": 82, "magnetic_order": "antiferromagnetic"}, "notes_on_the_results": {"notes": ["It isn't an altermagnet, since a translation takes one spin's atoms to the other's, which makes the two spins' bands the same at every k-point. None of the orders that were searched is one."]}}